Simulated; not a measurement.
{"material": "amorphous SiO₂/largely crystalline HfO₂ with an oxide layer of 75% Dy and 25% Nb", "family": "dipole layers between amorphous silica and largely crystalline hafnia", "design": {"dopant": "Dy", "codopant": "Nb", "share": 25}, "added_cations_1e14_per_cm2": {"Dy": 5.44, "Nb": 1.81}, "method": "Learned potentials made this structure. NEP89 quenched the two films, and PET-MAD relaxed them, and then, with every mass set to 25 u, melted the middle of the stack at 5000 K, held it at 3200 K for 4.5 ps, cooled it to 1400 K in 9 ps and then to 100 K, and relaxed it. r²SCAN in our DFT code at 500 eV (PAW, Γ point, dipole correction) then relaxed it for up to 12 steps, towards 0.12 eV/Å. Atoms tagged 0 stayed where the potentials put them, and those tagged 2 moved as one body. The undoped stacks' and crystalline oxides' values were calculated beforehand in our DFT code, with the same PAW files. A threshold shift is the vacuum step of a blank, which is the same stack with a layer of HfO₂, less this stack's. The learned potential is poor for open 4f shells, so it melted Y in place of Dy, and only the DFT relaxation tells the two apart. There Dy is trivalent, with its 4f electrons held in the core, so their levels are left out of the gap.", "check_against_measurements": "This method missed its check: for six elements, differences between mean shifts were 0.32 V off, where 0.25 was allowed and predicting no change gives 0.44. That supports a large change's direction, and not its size. The other quantities are unchecked. Measured with Dy alone, in other stacks: about −0.25 V from a 1 nm cap, of which an unknown share reached the interface (Van Elshocht et al., Journal of Vacuum Science and Technology B 27, 209, 2009). No measured shift was compared for Nb.", "limits": "There is no silicon channel, gate metal or fixed charge, and the layer was put at the interface by hand. The potentials have no explicit long-range electrostatics. PET-MAD's energies favour large dipoles more than r²SCAN's do, so it probably exaggerates differences between layers. The slab's free faces can set its gap. The melt's height is fixed by an assumed volume for each oxide, which the added thickness mostly repeats.", "note": "This is one small glass. Its step scatters from glass to glass by 0.6 to 1.2 V, depending on the layer, so only the mean of many is a prediction. A state's shares are as our DFT code divides it among the atoms, and another division would give other shares.", "caution": "Some of these results are doubtful; see the notes after them.", "zero_of_the_shifts": "The blank only adds HfO₂ to HfO₂, which should shift nothing, yet its vacuum step lies 0.26 ± 0.05 V from that of the stack with no layer, for an unknown cause. So the zero of these shifts is unsure by about that much, and those from the blank were mostly more negative than the measured ones.", "threshold_shift_of_all_cells_V": {"mean": -0.32, "standard_error": 0.066, "cells": 128, "mean_from_the_stack_with_no_layer": -0.056}, "r2SCAN": {"vacuum_step_hafnia_less_silica_eV": -0.881, "slab_gap_eV": 3.224, "highest_filled_state_shares": {"O": 0.95, "Si": 0.0, "Hf": 0.05, "Nb": 0.0, "Dy": 0.0}, "lowest_empty_state_shares": {"O": 0.32, "Si": 0.01, "Hf": 0.05, "Nb": 0.61, "Dy": 0.01}, "threshold_shift_V": -0.508, "largest_force_left_eV_per_angstrom": 0.04, "dopants": {"Dy": {"effective_coordination_number": 5.47, "oxygen_bond_angstrom": 2.273, "share_of_its_oxygens_on_Si": 0.29, "share_of_its_oxygens_on_Hf": 0.68}, "Nb": {"effective_coordination_number": 4.68, "oxygen_bond_angstrom": 1.916, "share_of_its_oxygens_on_Si": 0.22, "share_of_its_oxygens_on_Hf": 0.67}}, "Si_O_Si_bridges": 45, "oxygens_on_one_Si": 8, "O_O_bonds": 0}, "structure_from_the_learned_potentials": {"cell_angstrom": [10.5, 10.5, 29.0], "elements": "O O O Si O O Si Si O O O O O O Si O O Si Si O O O Si O O Si Si Si Si O O O Si Si O O O O O O O O O Si O Si O O O O O O Si Si Si O Si O Si O Si O O Si O Si Si O O O O O O O Hf O O O Hf O O O Hf O O O O Hf Hf Hf O Hf Hf Hf O Hf Hf O Hf O Hf Hf O O O Hf Hf O O O O O Hf O O O Hf O O O Hf Hf O Hf O Hf Hf O O O O O O O O O Hf O O O O O O O O Nb O O O O Dy Dy O Dy O O O Dy Nb O Dy O O O O Dy", "tags": "0010101110110011100001100000111101010111100011001100110001111111000011002121222112111212221121211121112122122111121222122221211111122211222212121111111111111111111111", "positions_angstrom": [[1.993, 1.491, 8.834], [4.124, 2.274, 7.437], [2.258, 7.233, 11.943], [9.264, 4.665, 5.913], [10.257, 7.345, 11.9], [5.684, 2.677, 5.406], [4.63, 9.742, 9.512], [3.667, 4.667, 10.742], [8.267, 0.744, 10.403], [8.797, 4.752, 7.467], [8.862, 8.832, 9.994], [3.871, 6.134, 10.086], [2.145, 7.383, 7.897], [10.11, 0.345, 8.589], [6.571, 4.901, 10.861], [7.225, 8.722, 12.354], [3.528, 3.489, 9.68], [0.971, 0.713, 7.826], [4.201, 2.12, 5.831], [4.209, 0.537, 5.469], [8.827, 8.846, 5.922], [2.943, 1.779, 12.821], [8.709, 10.236, 9.178], [0.707, 1.694, 6.544], [6.186, 9.282, 5.902], [2.077, 8.446, 6.664], [9.853, 7.606, 6.232], [4.667, 9.713, 6.29], [4.01, 0.674, 12.238], [4.758, 7.785, 11.947], [7.692, 4.001, 11.729], [6.664, 4.524, 9.279], [0.854, 7.152, 8.862], [9.294, 3.7, 11.157], [7.365, 2.613, 7.536], [5.142, 4.379, 11.486], [4.688, 10.034, 7.878], [3.436, 8.696, 9.855], [0.825, 8.506, 9.828], [1.006, 5.986, 9.95], [4.822, 3.765, 14.46], [10.065, 7.369, 7.858], [2.804, 2.816, 5.258], [7.881, 3.848, 8.454], [4.334, 0.469, 10.601], [9.206, 0.867, 11.745], [1.689, 9.894, 7.269], [1.978, 3.761, 7.535], [10.24, 4.828, 11.705], [6.798, 6.485, 10.977], [3.549, 8.567, 5.989], [7.71, 10.076, 7.926], [0.272, 5.963, 15.116], [0.888, 6.064, 11.718], [2.926, 2.761, 8.404], [8.186, 3.61, 5.239], [1.425, 3.113, 6.15], [5.99, 8.933, 9.965], [10.18, 8.65, 10.964], [10.247, 10.087, 11.817], [6.326, 8.017, 11.285], [9.956, 2.307, 11.662], [8.263, 3.648, 14.904], [3.466, 7.481, 10.898], [9.304, 6.249, 5.496], [7.235, 2.443, 5.914], [7.643, 9.903, 6.315], [7.726, 0.898, 5.623], [8.996, 3.486, 9.585], [2.406, 4.719, 11.752], [0.268, 4.088, 5.579], [0.856, 7.983, 5.681], [8.26, 4.732, 23.708], [6.316, 6.774, 19.003], [1.716, 2.979, 23.332], [9.282, 6.652, 15.054], [8.258, 1.232, 23.704], [0.244, 9.98, 21.947], [9.63, 8.229, 22.233], [4.325, 1.418, 20.09], [5.451, 0.913, 12.971], [0.242, 2.981, 21.945], [7.882, 10.255, 19.573], [10.475, 4.738, 16.204], [9.285, 4.811, 20.081], [2.967, 9.987, 21.749], [4.23, 8.121, 20.121], [1.716, 9.98, 23.334], [1.716, 6.478, 23.328], [6.967, 6.479, 23.336], [7.739, 8.859, 15.768], [1.355, 3.153, 16.822], [4.382, 8.232, 22.23], [4.012, 9.966, 19.489], [3.01, 8.232, 23.7], [0.304, 0.46, 18.202], [8.223, 6.518, 19.548], [3.399, 9.463, 17.718], [6.963, 2.979, 23.333], [0.755, 9.043, 17.657], [8.955, 2.998, 19.164], [8.247, 5.184, 16.239], [0.568, 1.231, 23.76], [6.494, 6.018, 15.834], [3.011, 4.729, 23.698], [9.63, 1.23, 22.233], [9.093, 1.763, 15.306], [5.819, 8.233, 23.761], [5.492, 2.979, 21.942], [6.038, 9.769, 18.834], [9.626, 1.071, 19.95], [9.61, 2.085, 17.238], [2.351, 2.411, 19.806], [2.969, 6.481, 21.744], [7.185, 1.314, 15.327], [5.495, 6.481, 21.946], [4.378, 1.229, 22.233], [0.569, 4.732, 23.758], [10.061, 10.306, 15.257], [8.218, 9.98, 21.749], [6.966, 9.98, 23.332], [9.628, 4.73, 22.233], [8.261, 8.23, 23.706], [4.564, 5.23, 15.799], [0.57, 8.227, 23.759], [4.307, 6.25, 19.101], [9.56, 8.479, 16.388], [7.275, 1.796, 19.281], [8.872, 8.308, 20.07], [3.159, 2.868, 18.132], [2.636, 4.348, 15.88], [8.217, 6.48, 21.75], [0.245, 6.479, 21.939], [5.818, 4.73, 23.757], [4.91, 4.772, 17.7], [1.591, 1.114, 16.75], [4.381, 4.73, 22.228], [5.816, 1.229, 23.759], [2.964, 2.975, 21.745], [3.009, 1.231, 23.708], [4.379, 4.566, 20.147], [8.214, 2.983, 21.748], [0.665, 3.036, 18.867], [5.497, 9.981, 21.94], [7.8, 4.214, 17.984], [3.756, 8.211, 13.944], [1.916, 0.513, 19.485], [3.251, 9.834, 12.859], [8.679, 6.962, 17.59], [0.94, 7.169, 16.012], [6.218, 8.059, 17.029], [2.447, 3.766, 13.724], [0.991, 5.631, 13.711], [5.44, 3.054, 18.883], [5.234, 8.757, 14.844], [4.187, 7.093, 16.967], [0.765, 2.477, 14.779], [1.608, 0.384, 14.587], [2.335, 7.955, 17.213], [2.537, 8.899, 15.198], [6.518, 2.775, 13.663], [2.327, 6.75, 18.595], [3.732, 6.397, 14.287], [8.946, 9.942, 17.919], [8.41, 1.049, 13.15], [6.971, 9.963, 14.048]]}, "structure_after_r2SCAN": {"cell_angstrom": [10.5, 10.5, 29.0], "elements": "O O O Si O O Si Si O O O O O O Si O O Si Si O O O Si O O Si Si Si Si O O O Si Si O O O O O O O O O Si O Si O O O O O O Si Si Si O Si O Si O Si O O Si O Si Si O O O O O O O Hf O O O Hf O O O Hf O O O O Hf Hf Hf O Hf Hf Hf O Hf Hf O Hf O Hf Hf O O O Hf Hf O O O O O Hf O O O Hf O O O Hf Hf O Hf O Hf Hf O O O O O O O O O Hf O O O O O O O O Nb O O O O Dy Dy O Dy O O O Dy Nb O Dy O O O O Dy", "tags": "0010101110110011100001100000111101010111100011001100110001111111000011002121222112111212221121211121112122122111121222122221211111122211222212121111111111111111111111", "positions_angstrom": [[1.993, 1.491, 8.834], [4.124, 2.274, 7.437], [2.311, 7.205, 11.883], [9.264, 4.665, 5.913], [10.308, 7.361, 11.899], [5.684, 2.677, 5.406], [4.642, 9.71, 9.47], [3.676, 4.659, 10.687], [8.239, 0.723, 10.356], [8.797, 4.752, 7.467], [8.885, 8.82, 9.976], [3.87, 6.1, 9.984], [2.145, 7.383, 7.897], [10.11, 0.345, 8.589], [6.57, 4.903, 10.819], [7.262, 8.716, 12.261], [3.586, 3.445, 9.669], [0.971, 0.713, 7.826], [4.201, 2.12, 5.831], [4.209, 0.537, 5.469], [8.827, 8.846, 5.922], [2.8, 1.664, 12.605], [8.718, 10.218, 9.156], [0.707, 1.694, 6.544], [6.186, 9.282, 5.902], [2.077, 8.446, 6.664], [9.853, 7.606, 6.232], [4.667, 9.713, 6.29], [3.907, 0.587, 12.1], [4.789, 7.732, 11.846], [7.652, 3.959, 11.672], [6.652, 4.531, 9.241], [0.854, 7.152, 8.862], [9.254, 3.667, 11.126], [7.365, 2.613, 7.536], [5.142, 4.408, 11.455], [4.688, 10.034, 7.878], [3.449, 8.665, 9.787], [0.843, 8.512, 9.817], [0.995, 5.985, 9.933], [4.634, 3.571, 14.224], [10.065, 7.369, 7.858], [2.804, 2.816, 5.258], [7.881, 3.848, 8.454], [4.313, 0.451, 10.494], [9.16, 0.837, 11.694], [1.689, 9.894, 7.269], [1.978, 3.761, 7.535], [10.172, 4.835, 11.597], [6.853, 6.471, 10.922], [3.549, 8.567, 5.989], [7.71, 10.076, 7.926], [0.146, 5.814, 14.873], [0.88, 6.023, 11.697], [2.926, 2.761, 8.404], [8.186, 3.61, 5.239], [1.425, 3.113, 6.15], [6.006, 8.902, 9.9], [10.198, 8.647, 10.95], [10.255, 10.099, 11.798], [6.354, 7.994, 11.217], [9.905, 2.282, 11.662], [8.153, 3.509, 14.631], [3.495, 7.445, 10.807], [9.304, 6.249, 5.496], [7.235, 2.443, 5.914], [7.643, 9.903, 6.315], [7.726, 0.898, 5.623], [8.982, 3.422, 9.558], [2.378, 4.69, 11.635], [0.268, 4.088, 5.579], [0.856, 7.983, 5.681], [8.174, 4.498, 23.363], [6.206, 6.543, 18.725], [1.63, 2.745, 22.987], [9.165, 6.495, 14.752], [8.172, 0.998, 23.358], [0.159, 9.746, 21.602], [9.545, 7.995, 21.888], [4.243, 1.208, 19.748], [5.324, 0.838, 12.861], [0.157, 2.747, 21.6], [7.785, 10.049, 19.251], [10.338, 4.568, 15.913], [9.207, 4.597, 19.753], [2.882, 9.753, 21.404], [4.137, 7.905, 19.785], [1.631, 9.746, 22.989], [1.631, 6.244, 22.983], [6.882, 6.245, 22.991], [7.6, 8.699, 15.531], [1.237, 2.968, 16.545], [4.297, 7.998, 21.885], [3.92, 9.755, 19.178], [2.925, 7.998, 23.355], [0.226, 0.267, 17.9], [8.122, 6.289, 19.226], [3.288, 9.258, 17.425], [6.878, 2.745, 22.988], [0.639, 8.85, 17.409], [8.85, 2.789, 18.867], [8.112, 5.043, 15.96], [0.482, 0.996, 23.415], [6.36, 5.844, 15.53], [2.925, 4.495, 23.353], [9.545, 0.996, 21.888], [8.961, 1.636, 15.07], [5.734, 7.999, 23.415], [5.407, 2.744, 21.597], [5.943, 9.552, 18.509], [9.53, 0.86, 19.636], [9.526, 1.906, 16.983], [2.282, 2.238, 19.468], [2.883, 6.247, 21.399], [7.038, 1.246, 15.182], [5.409, 6.247, 21.601], [4.292, 0.995, 21.888], [0.484, 4.498, 23.413], [9.921, 10.156, 15.009], [8.133, 9.746, 21.404], [6.88, 9.746, 22.987], [9.543, 4.496, 21.888], [8.175, 7.996, 23.361], [4.433, 5.059, 15.541], [0.484, 7.993, 23.414], [4.194, 6.026, 18.815], [9.428, 8.333, 16.098], [7.183, 1.577, 18.944], [8.778, 8.078, 19.728], [3.071, 2.639, 17.769], [2.487, 4.222, 15.638], [8.131, 6.246, 21.405], [0.159, 6.245, 21.593], [5.733, 4.496, 23.412], [4.826, 4.567, 17.406], [1.484, 0.923, 16.43], [4.296, 4.496, 21.883], [5.731, 0.995, 23.414], [2.878, 2.741, 21.4], [2.924, 0.997, 23.363], [4.25, 4.297, 19.807], [8.129, 2.749, 21.403], [0.584, 2.853, 18.572], [5.411, 9.747, 21.595], [7.704, 4.03, 17.685], [3.6, 8.065, 13.757], [1.826, 0.342, 19.17], [3.168, 9.735, 12.684], [8.52, 6.79, 17.27], [0.809, 6.981, 15.792], [6.099, 7.85, 16.789], [2.325, 3.595, 13.523], [0.957, 5.568, 13.496], [5.336, 2.813, 18.518], [5.07, 8.635, 14.681], [4.057, 6.884, 16.736], [0.628, 2.332, 14.521], [1.441, 0.218, 14.276], [2.197, 7.751, 16.978], [2.334, 8.728, 14.955], [6.4, 2.695, 13.469], [2.186, 6.529, 18.34], [3.629, 6.251, 14.064], [8.848, 9.757, 17.615], [8.282, 0.969, 13.037], [6.769, 9.895, 13.946]]}, "notes_on_the_results": {"known_limit": "Where our DFT code holds a lanthanide's 4f shell in the core, it uses pslibrary's PAW files with an added f projector. That projector was set by agreement with VASP, so a repeat in VASP isn't wholly independent. "}, "run_times": ["melt and quench of 2 cells with the learned potential PET-MAD, 64 runs (166 atoms): 2,020 to 5,031 s each on 4 vCPUs (AMD EPYC, Intel Xeon).", "r²SCAN relaxation in our DFT code, 128 runs (166 atoms): 117 to 952 s each on 16 vCPUs (AMD EPYC, Intel Xeon).", "HSE06 single point in our DFT code, 4 runs (166 atoms): 514 to 1,185 s each on 16 vCPUs (AMD EPYC, Intel Xeon)."]}